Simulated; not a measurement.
{"formula": "NbGaAl", "space_group": "Cmcm", "property": "plasma frequency and Fermi velocity", "method": {"name": "r²SCAN", "program": "The DFT code and BoltzTraP2 26.3.1", "known_error": "In our tests on 28 metals, its plasma frequencies missed the measured ones by 13% in the median and were mostly too high, most of all in the magnets Fe and FeSn, at 1.7 and 2.6 times the measured."}, "notes": ["BoltzTraP2 interpolated the bands from 364 irreducible k-points. The sums over the Fermi surface are at 300 K, without spin–orbit coupling. The plasma frequency is Drude's, unscreened. All electrons are taken to have one mean free path λ, which isn't calculated. Correlations that make electrons heavier are left out."], "structure": {"cell": {"a": 3.851, "b": 13.502, "c": 3.744}, "sites": [["Nb", "4c", 0, 0.0889, 0.25], ["Ga", "4c", 0, 0.4259, 0.25], ["Al", "4c", 0, 0.7503, 0.25]], "relaxed_in": "r²SCAN", "starting_structure": "a calculated one from the Alexandria database"}, "values": {"plasma_frequency_eV": 4.22, "rms_fermi_velocity_1e5_m_per_s": 5.85, "resistivity_times_mean_free_path_1e-16_ohm_m2": 17.2, "lowest_plasma_frequency_eV": 3.21, "highest_plasma_frequency_eV": 5.31, "resistivity_times_mean_free_path_along_best_axis_1e-16_ohm_m2": 11.0, "resistivity_times_mean_free_path_along_worst_axis_1e-16_ohm_m2": 30.3}, "ground_state": {"method": "r²SCAN", "program": "dft", "energy_above_hull_meV_per_atom": 74, "magnetic_order": "none"}, "notes_on_the_results": {"notes": ["The plasma frequency is 5.31 eV along c, 3.86 along a and 3.21 along b, with a root mean square of 4.22. On their own k-mesh, these sums have 0.32 states per eV and atom at the Fermi level.", "The resistivity times λ is 11.0 × 10⁻¹⁶ Ω m² along c, 19.6 along a and 30.3 along b, with a harmonic mean of 17.2."]}, "run_times": {"this_property": ["r²SCAN single point with band energies, 2 runs (6 atoms, 448 k-points): 12 s (bands at 138 k-points) and 16 s (bands at 320 k-points) on 4 vCPUs (AMD EPYC).", "r²SCAN single point with band energies (6 atoms, 448 k-points, bands at 364 k-points): 8 s on 16 vCPUs (AMD EPYC).", "BoltzTraP2, band interpolation and Boltzmann transport, 2 runs (6 atoms, 4 bands): 4 s (138 irreducible k-points) and 5 s (364 irreducible k-points) on 4 vCPUs (AMD EPYC).", "Together these used 4.6 vCPU-minutes."]}}